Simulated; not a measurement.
{"formula": "CaHfBi2", "space_group": "R-3m", "property": "electric field gradients and quadrupole couplings", "method": {"name": "r²SCAN+rVV10", "program": "dft", "known_error": "In our tests on 74 crystals, 83 quadrupole couplings of various elements lay typically 10% from the measured ones, and within 25% four times in five, though small ones can be far off."}, "notes": ["The gradients are for atoms at rest. Vzz is the tensor's principal value of largest size. A coupling is the size of eQVzz/h, for the isotope's tabulated quadrupole moment Q (Stone, IAEA, INDC(NDS)-0833, 2021, and for Bi arXiv:2503.19488). The gradients are calculated with harder PAW data than usual, which can change the gradients at elements other than Bi by about a tenth.", "Spin–orbit coupling is left out, which can move the gradients at and beside Hf and Bi. In our tests it moved some heavy elements' by next to nothing, and Bi's in Bi₂Se₃ by over half."], "caution": "Some of these results are doubtful; see the notes after them.", "structure": {"cell": {"a": 4.277, "c": 22.177}, "sites": [["Ca", "3a", 0, 0, 0], ["Hf", "3b", 0, 0, 0.5], ["Bi", "6c", 0, 0, 0.2426]], "relaxed_in": "r²SCAN+rVV10", "starting_structure": "a calculated one from the Alexandria database"}, "values": {"sites": {"Ca": {"Vzz_1e21_V_per_m2": 0.21, "asymmetry": 0.0, "isotope": "43Ca", "quadrupole_coupling_size_MHz": 0.206, "highest_NQR_line_MHz": 0.044}, "Hf": {"Vzz_1e21_V_per_m2": -6.51, "asymmetry": 0.0, "isotope": "177Hf", "quadrupole_coupling_size_MHz": 531, "highest_NQR_line_MHz": 114}, "Bi": {"Vzz_1e21_V_per_m2": -6.99, "asymmetry": 0.0, "Vzz_axis": "along c", "isotope": "209Bi", "quadrupole_coupling_size_MHz": 71.3, "highest_NQR_line_MHz": 11.9}}}, "ground_state": {"method": "r²SCAN+rVV10", "program": "dft", "energy_above_hull_meV_per_atom": 0, "magnetic_order": "none"}, "notes_on_the_results": {"notes": ["By Löwdin's projections, Bi's p orbital along the axis of Vzz holds 1.34 electrons, and the two across it 1.30 each on average. These counts move charge from anions to cations, so they compare only between sites with like neighbours, and to about 0.03 electron. In our tests an imbalance of under 0.2 electron followed the gradient poorly.", "At Ca and Hf, a coarser mesh of k-points may change the gradient by up to a quarter, or by 0.04 × 10²¹ V/m² where it is small.", "The remaining notes are on the crystal's structure and ground state.", "Spin–orbit coupling takes the ground state's density of states at the Fermi level from 0.19 to 0.23 per eV per atom."]}, "run_times": {"this_property": ["r²SCAN+rVV10 single point with electric field gradients, 2 runs (4 atoms, 800 eV cutoff): 26 s (4,000 k-points) and 50 s (8,788 k-points) on 16 vCPUs (AMD EPYC).", "r²SCAN+rVV10 single point (4 atoms, 2,048 k-points): 25 s on 4 vCPUs (AMD EPYC).", "Together these used 22 vCPU-minutes."]}}